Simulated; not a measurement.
{"formula": "TlGe3TaO9", "space_group": "P-6c2", "property": "lattice thermal conductivity", "of": {"temperature_K": 300}, "method": {"name": "the phonons' Boltzmann equation with three-phonon, four-phonon and isotope scattering, and wave-like tunnelling between branches, on forces from r²SCAN", "program": "The DFT code, and phono3py 4.13, with our own scripts for the force constants, the four-phonon rates and the isotopes' scattering", "known_error": "In our test of r²SCAN near 300 K on 7 crystals with such strongly damped phonons, it was typically a factor of 1.4 from the measured value, and mostly too low. Our first tests had four-phonon rates from the quartic constants alone. With this record's method, on r²SCAN's or r²SCAN+rVV10's forces from the DFT code, 68 crystals' conductivities near 300 K lay a median of 12% above their measured values, and missed them by a factor of 1.3 on average. Most of those have no molecular ion."}, "notes": ["The conductivity is a mean over directions, for the perfect lattice as it is at 0 K, whether or not that survives to this temperature.", "The force constants were fitted to the forces in 50 randomly displaced supercells, with Born charges found by perturbation theory with r²SCAN.", "The strongest bonds set the cubic forces' share, which says little of a loosely held atom.", "The carriers' medians are weighted by the heat that each mode carries, and that of the free path needn't be the product of the other two. These medians follow whichever modes still carry the heat, so more scattering can raise them.", "Branches are counted from the lowest at each wavevector.", "The phonons' mesh has 245 wavevectors, and a listed mode's share of the heat is that of all its equivalent wavevectors together. The modes nearest Γ also stand for the longer waves that the mesh misses, so their shares, and those of the lowest frequencies, depend on the mesh.", "Tunnelling between branches is in the conductivity, and is left out of the shares of the heat and of the medians.", "An element's sites are numbered in the order in which the structure lists them.", "Wavevectors q are in the reciprocal axes of the conventional cell.", "The vibrations are calculated without spin–orbit coupling, which can shift them with such heavy atoms.", "The remaining notes are on the crystal's structure and ground state.", "In a wide-gap oxide of Ti, V, Nb, Ta, Mo or W, the gap in r²SCAN is typically 0 to 15% below the measured edge of absorption, by our tests."], "caution": "Some of these results are doubtful; see the notes after them.", "values": {"conductivity_W_per_m_K": 0.98, "conductivity_by_axis_W_per_m_K": {"a": 0.75, "b": 0.75, "c": 1.4}, "isotopically_pure_conductivity_W_per_m_K": 0.98, "conductivity_in_100_nm_grains_W_per_m_K": 0.96, "conductivity_by_axis_within_one_100_nm_grain_W_per_m_K": {"a": 0.74, "b": 0.74, "c": 1.4}, "frequency_below_which_heat_is_carried_in_100_nm_grains_cm-1": {"50%": 127, "90%": 304}, "percent_of_heat_by_the_lowest_three_branches_in_100_nm_grains": 12, "lattice_thermal_diffusivity_mm2_per_s": 0.5, "isochoric_heat_capacity_MJ_per_m3_K": 1.95, "heat_carriers": {"median_free_path_nm": null, "median_speed_km_per_s": 1.6, "median_lifetime_ps": null, "percent_of_heat_capacity_that_carries_half_the_heat": null}, "frequency_below_which_heat_is_carried_cm-1": {"50%": 125, "90%": 302}, "percent_of_heat_by_frequency_cm-1": {"0 to 50": 21, "50 to 100": 23, "100 to 150": 12, "150 to 200": 9, "200 to 250": 14, "250 to 300": 11, "300 to 350": 3, "350 to 400": 2, "400 to 450": 1, "over 450": 4}, "percent_of_heat_by_branch": {"1": 7, "2": 5, "3": 0, "4": 0, "5": 1, "6": 1, "7 to 84": 85}, "modes_that_carry_the_most_heat": [{"branch": 2, "at": "q = (1/7, 0, 0)", "equivalent_wavevectors": 6, "frequency_cm-1": 20, "speed_km_per_s": 2.0, "lifetime_ps": null, "percent_of_heat": null}, {"branch": 7, "at": "q = (1/7, 0, 0)", "equivalent_wavevectors": 6, "frequency_cm-1": 33, "speed_km_per_s": 3.3, "lifetime_ps": null, "percent_of_heat": null}, {"branch": 33, "at": "q = (2/7, 1/7, 1/5)", "equivalent_wavevectors": 24, "frequency_cm-1": 224, "speed_km_per_s": 3.5, "lifetime_ps": null, "percent_of_heat": null}, {"branch": 1, "at": "q = (1/7, 0, 0)", "equivalent_wavevectors": 6, "frequency_cm-1": 17, "speed_km_per_s": 2.0, "lifetime_ps": null, "percent_of_heat": null}, {"branch": 1, "at": "q = (1/7, 0, 1/5)", "equivalent_wavevectors": 12, "frequency_cm-1": 23, "speed_km_per_s": 1.6, "lifetime_ps": null, "percent_of_heat": null}, {"branch": 2, "at": "q = (1/7, 0, 1/5)", "equivalent_wavevectors": 12, "frequency_cm-1": 24, "speed_km_per_s": 1.4, "lifetime_ps": null, "percent_of_heat": null}, {"branch": 33, "at": "q = (2/7, 1/7, 2/5)", "equivalent_wavevectors": 24, "frequency_cm-1": 246, "speed_km_per_s": 3.0, "lifetime_ps": null, "percent_of_heat": null}, {"branch": 1, "at": "q = (0, 0, 1/5)", "equivalent_wavevectors": 2, "frequency_cm-1": 15, "speed_km_per_s": 2.4, "lifetime_ps": null, "percent_of_heat": null}], "heat_capacity_weighted_anharmonic_linewidth_percent_of_frequency": 4.8, "cubic_forces_at_classical_thermal_displacements_percent_of_harmonic": 15, "four_phonon_percent_of_heat_carrying_phonons_scattering": 11, "tunnelling_percent_of_conductivity": 39}, "structure": {"cell": {"a": 7.047, "c": 10.196}, "sites": [["Tl", "2a", 0, 0, 0], ["Ge", "6k", 0.4511, 0.0445, 0.25], ["Ta", "2c", "1/3", "2/3", 0], ["O", "6k", 0.4032, 0.2666, 0.25], ["O", "12l", 0.1063, 0.4333, 0.1102]], "relaxed_in": "r²SCAN", "starting_structure": "a measured one from the Crystallography Open Database"}, "ground_state": {"method": "r²SCAN", "program": "dft", "energy_above_hull_meV_per_atom": 15, "magnetic_order": "none"}, "notes_on_the_results": {"notes": ["The isotopes' scattering is by Tamura's formula, with each atom's density of modes from our own sum over 11,904 wavevectors, in place of phono3py's widths.", "The four-phonon rates are our own sum of the golden rule. Beside the quartic constants, their amplitude has the cubic ones in second order, which cancel much of the quartic term where stiff bonds swing.", "Resonances, which the three-phonon rates already count, are subtracted from the four-phonon ones, and a rate that then falls below zero is set to zero.", "In a piezoelectric crystal single modes' lifetimes are sensitive to the dynamical quadrupoles, which are left out. So the listed modes have no lifetimes or shares of the heat, and only the speed is given for the carriers.", "The conductivity would be 9% higher without four-phonon scattering, and 1% lower in the relaxation-time approximation.", "Our own correction for the longest sound waves, which phono3py's mesh samples poorly, gives 3% of the conductivity.", "The grains' walls are taken to scatter every phonon. The conductivity in grains includes 0.39 W/(m K) of tunnelling, which was calculated again with the walls' scattering added to the modes' widths. The values by axis within one grain include tunnelling.", "Tunnelling isn't calculated again for the mean values without four-phonon scattering and with one isotope of each element, but is held at 0.39 W/(m K).", "By the fitted force constants, the lowest optical mode at Γ is 30 cm⁻¹, moving the atoms mostly perpendicular to c, with 96% of its kinetic energy on Tl; and the lowest mode of the waves that double the cell, at M, is 12 cm⁻¹, moving the atoms mostly along c, with 61% of its kinetic energy on Tl and 31% on O (26% on O2). Under 40 cm⁻¹ the fit can be off by tens of cm⁻¹, and can hide a weak instability. A mode can be low because its atoms are heavy, so these shares needn't show which atom is held most loosely.", "At 300 K its phonons are strongly damped. Heat then also shifts their frequencies, which is left out, and can change the value by a third or more.", "In its harmonic spectrum, by frozen waves, a mode at Γ or on the zone's boundary is too soft, beside the calculation's noise, to be sure of its frequency or that it's real."]}, "run_times": {"this_property": ["Drawing of randomly displaced supercells: 2 s on 4 vCPUs (AMD EPYC).", "r²SCAN single point, 44 runs: from 9 s (140 atoms, 1 k-point) to 44 s (140 atoms, 6 k-points) on 16 vCPUs (AMD EPYC), summing to 13 min.", "r²SCAN single point, 10 runs: from 16 s (84 atoms, 1 k-point) to 31 s (112 atoms, 1 k-point) on 4 vCPUs (AMD EPYC), summing to 3.8 min.", "r²SCAN DFPT permittivity and Born charges with their ground state (28 atoms, 48 k-points, further k-points of its own for the field's response): 22 s on 16 vCPUs (AMD EPYC).", "phono3py and our own script, phonon Boltzmann transport with three-phonon scattering and randomly sampled four-phonon processes, after a fit of force constants to given forces (28 atoms, 245 three-phonon q-points): 12 min on 16 vCPUs (AMD EPYC).", "Together these used 7.1 vCPU-hours."]}}